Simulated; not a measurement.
{"formula": "TiAs2", "space_group": "Pnnm", "property": "electron–phonon coupling and superconductivity", "method": {"name": "Harmonic phonons and their coupling to the electrons by linear response in r²SCAN, without spin–orbit coupling, and then the isotropic Eliashberg equations, with an assumed μ* of 0.13, the conventional value (arXiv:cond-mat/9604124), which we take at the phonons' root mean square energy", "program": "dft", "known_error": "In our tests on 39 superconductors it gave 0.3 to 5.5 times the measured transition temperature, and typically 1.3 times, on 20 its λ was typically 1.5 times the value inferred from experiment, and a few metals that hardly superconduct, or don't, got transitions of up to 12 K."}, "notes": ["The mesh of phonons stands for a supercell 11 Å wide. The electrons' smearing of 0.4 eV, with which the phonons were calculated, can hide a weak charge-density wave. For the sums over the Fermi surface, the phonons and their coupling were interpolated onto a much denser mesh.", "A transition temperature of zero means that none was found down to 0.1 K."], "caution": "Some of these results are doubtful; see the notes after them.", "values": {"electron_phonon_coupling_lambda": 0.19, "lambda_by_the_element_that_moves": {"Ti": 0.06, "As": 0.13}, "three_lowest_branches_share_of_lambda_percent": 10, "most_strongly_coupled_share_of_the_zone_that_gives_half_of_lambda_percent": 37, "superconducting_temperature_K": 0.0, "superconducting_temperature_at_other_mu_star_K": {"0.10": 0, "0.16": 0}, "superconducting_temperature_anisotropic_K": 0.0, "sommerfeld_coefficient_with_phonon_enhancement_mJ_per_K2_per_mol_of_formula_units": 1.3, "states_of_both_spins_at_fermi_level_per_eV_per_atom": 0.15, "plasma_energy_eV": 1.7, "root_mean_square_fermi_speed_1e6_m_per_s": 0.35, "coupling_weighted_logarithmic_mean_phonon_energy_meV": 20, "coupling_weighted_root_mean_square_phonon_energy_meV": 24, "lambda_times_mean_square_phonon_energy_meV2": 110, "phonon_energy_below_which_half_of_lambda_lies_meV": 20, "highest_phonon_energy_meV": 38}, "structure": {"cell": {"a": 8.936, "b": 13.234, "c": 3.49}, "sites": [["Ti", "4g", 0.0173, 0.2474, 0], ["Ti", "4g", 0.1725, 0.9927, 0], ["As", "4g", 0.1136, 0.4419, 0], ["As", "4g", 0.276, 0.8026, 0], ["As", "4g", 0.332, 0.164, 0], ["As", "4g", 0.4886, 0.5997, 0]], "relaxed_in": "r²SCAN", "starting_structure": "a calculated one from the Materials Project"}, "ground_state": {"method": "r²SCAN", "program": "dft", "energy_above_hull_meV_per_atom": 11, "magnetic_order": "none"}, "notes_on_the_results": {"notes": ["The density of states is averaged over much less than 0.1 eV, and a mean over that range differs from it.", "With an eighth of the points on the mesh for the Fermi surface, λ comes out within 1%. The density of states on the mesh for the Fermi surface is 4% below the converged one, so λ is probably about as much too low. The figure that is given for the states at the Fermi level is the converged one, and not the mesh's. The phonons' own mesh wasn't refined. At q = (0, 0.5, 0), q = (0, 0.5, 0.5), q = (0.5, 0, 0), q = (0.5, 0, 0.5), q = (0.5, 0.5, 0) and q = (0.5, 0.5, 0.5) in the reciprocal axes of the cell that is given, where a distortion would double the primitive cell, the phonons are merely interpolated, so an instability there could be missed."]}, "run_times": {"this_property": ["r²SCAN single point, 2 runs (24 atoms): 17 s (24 k-points) and 2.1 min (240 k-points) on 4 vCPUs (Intel Xeon).", "r²SCAN relaxation (24 atoms, 84 k-points, 2 steps): 50 s on 4 vCPUs (Intel Xeon 6975P-C).", "r²SCAN DFPT electron–phonon coupling with its ground state, Boltzmann resistivity and Eliashberg equations (24 atoms, 108 k-points, 4-point q-mesh, 2,048-point fine k- and q-mesh): 2.2 h on 60 vCPUs (Intel Xeon).", "Together these used 135 vCPU-hours."]}}